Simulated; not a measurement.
{"formula": "Ba8Pt3As", "space_group": "R-3m", "property": "electric field gradients and quadrupole couplings", "method": {"name": "r²SCAN+rVV10", "program": "dft", "known_error": "In our tests on 74 crystals, 83 quadrupole couplings of various elements lay typically 10% from the measured ones, and within 25% four times in five, though small ones can be far off."}, "notes": ["The gradients are for atoms at rest. Vzz is the tensor's principal value of largest size. A coupling is the size of eQVzz/h, for the isotope's tabulated quadrupole moment Q (Stone, IAEA, INDC(NDS)-0833, 2021). A site's number counts its element's sites in the structure's order.", "Spin–orbit coupling is left out, which can move the gradients at and beside Pt. In our tests it moved some heavy elements' by next to nothing, and Bi's in Bi₂Se₃ by over half."], "caution": "Some of these results are doubtful; see the notes after them.", "values": {"sites": {"Ba1": {"Vzz_1e21_V_per_m2": 1.14, "asymmetry": 0.0, "isotope": "137Ba", "quadrupole_coupling_size_MHz": 6.52, "highest_NQR_line_MHz": 3.26}, "Ba2": {"Vzz_1e21_V_per_m2": -7.45, "asymmetry": 0.19, "isotope": "137Ba", "quadrupole_coupling_size_MHz": 42.5, "highest_NQR_line_MHz": 21.4}, "Pt": {"Vzz_1e21_V_per_m2": null}, "As": {"Vzz_1e21_V_per_m2": 3.57, "asymmetry": 0.0, "Vzz_axis": "along c", "isotope": "75As", "quadrupole_coupling_size_MHz": 26.8, "highest_NQR_line_MHz": 13.4}}}, "structure": {"cell": {"a": 9.259, "c": 22.498}, "sites": [["Ba", "6c", 0, 0, 0.2428], ["Ba", "18h", 0.1633, 0.8367, 0.093], ["Pt", "9d", 0.5, 0, 0.5], ["As", "3b", 0, 0, 0.5]], "relaxed_in": "r²SCAN+rVV10", "starting_structure": "a calculated one from the Alexandria database"}, "ground_state": {"method": "r²SCAN+rVV10", "program": "dft", "energy_above_hull_meV_per_atom": 58, "magnetic_order": "none"}, "notes_on_the_results": {"notes": ["In 10²¹ V/m², Vzz comes out as −6.17 (asymmetry 0.23) at Pt. That isn't given as a value, since it's what is left of large parts that cancel, on which our codes have disagreed.", "By Löwdin's projections, As's p orbital along the axis of Vzz holds 1.34 electrons, and the two across it 1.34 each on average. These counts move charge from anions to cations, so they compare only between sites with like neighbours, and to about 0.03 electron. In our tests an imbalance of under 0.2 electron followed the gradient poorly.", "At Ba1 and Ba2, a coarser mesh of k-points may change the gradient by up to a quarter, or by 0.04 × 10²¹ V/m² where it is small."]}, "run_times": {"this_property": ["r²SCAN+rVV10 single point with electric field gradients, 2 runs (12 atoms): 21 s (7×7×7 k-mesh) and 22 s (243 k-points) on 16 vCPUs (AMD EPYC).", "r²SCAN+rVV10 single point (12 atoms, 243 k-points): 21 s on 16 vCPUs (AMD EPYC).", "Together these used 17 vCPU-minutes."]}}